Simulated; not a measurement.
{"formula": "Cs2RbP2", "space_group": "C2/c", "property": "plasma frequency and Fermi velocity", "method": {"name": "r²SCAN+rVV10", "program": "The DFT code and BoltzTraP2 26.3.1", "known_error": "In our tests on 28 metals, its plasma frequencies missed the measured ones by 13% in the median and were mostly too high, most of all in the magnets Fe and FeSn, at 1.7 and 2.6 times the measured."}, "notes": ["BoltzTraP2 interpolated the bands from 428 irreducible k-points. The sums over the Fermi surface are at 300 K, without spin–orbit coupling. The plasma frequency is Drude's, unscreened. All electrons are taken to have one mean free path λ, which isn't calculated. Correlations that make electrons heavier are left out.", "These are the figures of the magnetic order that is given, and can change much with that order."], "caution": "Some of these results are doubtful; see the notes after them.", "values": {"plasma_frequency_eV": 0.22, "rms_fermi_velocity_1e5_m_per_s": 0.91, "resistivity_times_mean_free_path_1e-16_ohm_m2": 952, "lowest_plasma_frequency_eV": 0.14, "highest_plasma_frequency_eV": 0.27, "resistivity_times_mean_free_path_along_best_axis_1e-16_ohm_m2": 685, "resistivity_times_mean_free_path_along_worst_axis_1e-16_ohm_m2": null, "spin_polarisation_of_current_percent": -100}, "structure": {"cell": {"a": 11.853, "b": 6.54, "c": 9.918, "beta": 105.46}, "sites": [["Cs", "8f", 0.152, 0.1832, 0.1433], ["Rb", "4e", 0, 0.6531, 0.25], ["P", "8f", 0.1656, 0.3136, 0.4967]], "relaxed_in": "r²SCAN+rVV10", "starting_structure": "a calculated one from the Alexandria database"}, "ground_state": {"method": "r²SCAN+rVV10", "program": "dft", "energy_above_hull_meV_per_atom": 49, "magnetic_order": "ferromagnetic", "kind_of_order_is_decided_in_this_method": false}, "notes_on_the_results": {"notes": ["The plasma frequency is 0.27 eV at 19° from [10−1], 0.23 at 9° from [101] and 0.14 along b, with a root mean square of 0.22.", "The resistivity times λ is 685 × 10⁻¹⁶ Ω m² at 17° from [10−1], 839 at 6° from [101] and 2000 along b, with a harmonic mean of 952. A product of over 999 isn't given as a value, since it is only rough, and the k-mesh's noise can make it far too low.", "The mean plasma frequency is 0.00 eV for the majority spin and 0.22 eV for the minority spin, which add in squares. In these sums the two spins have 0.00 and 0.09 states per eV and atom. With one relaxation time, the current's spin polarisation is 100%, in favour of the minority spin.", "A plasma frequency under 0.2 eV may be mostly the k-mesh's noise.", "In this method it has few carriers, whose number rests on a slight overlap of the bands, so these figures are only rough.", "The remaining notes are on the crystal's structure and ground state.", "The crystal's relaxation moved far from the starting structure.", "The magnetic order is undecided, since a rougher run with opposed spins, which are slight within the atomic spheres, ended near or below parallel spins and wasn't followed up. DFT often gives a metal weak moments that the real one lacks, so this one's may not be real.", "The ground state's bands, in r²SCAN+rVV10, touch or overlap only slightly, and that functional can close a real gap."]}, "run_times": {"this_property": ["r²SCAN+rVV10 single point with band energies, 5 runs (10 atoms, 240 k-points, spin-polarised): from 29 s (bands at 58 k-points) to 58 s (bands at 320 k-points) on 16 vCPUs (Intel Xeon), summing to 3.6 min.", "BoltzTraP2, band interpolation and Boltzmann transport, 3 runs (10 atoms, 6 bands): from 3 s (58 irreducible k-points) to 3 s (428 irreducible k-points) on 4 vCPUs, summing to 9 s.", "Together these used 58 vCPU-minutes."]}}